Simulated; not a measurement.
{"reaction": "Pd(guan)2 → Pd(guan) + guan", "what": "Loss of guan from bis(N,N'-diisopropyl-2-dimethylamidoguanidinato)palladium as a radical, in the gas", "ligands": {"guan": "N,N'-diisopropyl-2-dimethylamidoguanidinato"}, "about": "Each species is calculated as one uncharged molecule in vacuum, in its lowest form found, whatever its form in a real solid, liquid or vapour. Molecules are chosen to fill series, and some have never been made.", "series": ["Loss of guan from M(guan)2 as a radical, in the gas", "Loss of X from PdX2 as a radical, in the gas"], "method": {"program": "The DFT code, in Gaussian basis sets, with all electrons and scalar relativity (X2C).", "structures": "Shapes, conformers and spins were searched with the learned potential OrbMol-v2. The lowest few of each spin were then relaxed in PBE0-D3(BJ), which also gave the harmonic vibrations. That used x2c-TZVPPall on C and H, and the energies' basis on other atoms.", "energies": "Single points on those structures, each with a search for lower electronic states, in x2c-TZVPPall (quadruple zeta from K on) with added diffuse functions, and with no counterpoise correction. Open shells are unrestricted, and so is a singlet where that lowers it. Each species has the spin that is lowest in ωB97M-V, which is the main method. ωB97M(2) is a double hybrid. Its second-order term can fail badly for a partly filled d shell, above all in the first row.", "thermal_terms": "An ideal gas at 1 bar, of rigid rotors with PBE0-D3(BJ)'s unscaled harmonic vibrations. The entropy of modes under about 100 cm⁻¹ is damped by Grimme's formula. Only one conformer counts, so entropies and free energies of floppy molecules are rough. All the methods share these terms, and the spin–orbit shift.", "charges_and_bond_orders": "Intrinsic charges and spin populations come from the DFT code's own form of intrinsic atomic orbitals, and bond orders are Wiberg–Mayer indices in similar orbitals.", "spin_orbit_coupling": "Its shift is that of self-consistent two-component PBE0, in a triple-zeta basis with spin–orbit core potentials on heavy atoms. A light degenerate radical has its first-order lowering instead, and a free F, Cl or Br atom has its hydride's shift plus that lowering (an atom's from the DFT code's built-in PBE atom)."}, "check_against_measurements": "This reaction counts as unchecked, as the check had too few cases like it. On 30 measured transition metals' bond enthalpies (nearly all to F, Cl or methyl, and none of them to Zr or Hf), ωB97M-V is off by a mean of 18 kJ/mol (4.8%), and passes the marks that were set beforehand.", "check_of_the_search": "Of 139 random reactions that were searched again, with 2.5 times the effort and other random starts, 0 of 263 species and 2 of 32 saddles came out over 4 kJ/mol lower. The largest fall in a barrier was 41 kJ/mol (13%). The reaction enthalpies moved by a mean of 0.1 kJ/mol (0.04%). That leaves out 1 whose repeat hadn't ended.", "products_less_reactants": {"enthalpy_at_298_K_kJ_per_mol": {"ωB97M-V": 330.2, "PBE0-D3(BJ)": 330.5, "r²SCAN-D4": 339.7, "ωB97M(2)": 362.8}, "agreement": "The 4 values agree on its sign. They span 33 kJ/mol, or 10% of ωB97M-V's.", "its_parts_kJ_per_mol": {"ωB97M-V electronic energy": 344.1, "spin–orbit shift": -0.1, "PBE0-D3(BJ) zero-point energy": -15.3, "heating to 298 K": 1.6}, "PBE0-D3(BJ)_entropy_at_298_K_J_per_mol_K": 251, "ωB97M-V_Gibbs_energy_at_1_bar_kJ_per_mol": {"298 K": 255, "500 K": 204, "700 K": 154}, "D3(BJ)_dispersion's_part_of_PBE0's_value_kJ_per_mol": 42.1}, "the_broken_bond_in_PBE0-D3(BJ)": {"ligand": "guan", "binds": "by 2 of its 2 possible donor atoms", "distances_Å": {"Pd–N": [2.05, 2.069]}, "sum_of_those_bonds'_orders": 0.84, "ligand's_intrinsic_charge_e": -0.34, "ligand's_Bader_charge_e": -0.37, "electronic_energy_to_part_the_unrelaxed_fragments_kJ_per_mol": 442, "their_relaxation_afterwards_kJ_per_mol": {"the rest": -8, "the ligand": -89}}, "ceilings_on_the_rate": {"method": "A rough ceiling, as no path was searched: the equilibrium constant, times the rate at which the two products would rejoin if every collision of hard spheres 5 Å across did so, and at most kT/h. A barrier to rejoining, a change of spin or the need to line up makes the real rate lower, perhaps by powers of ten. It's the forward rate alone, in the high-pressure limit, so a small molecule at a reactor's pressure can be far slower, and a surface far faster. The rates aren't checked against measurements, and an error of 10 kJ/mol changes one 8-fold at 300 °C. The methods share their entropies, whose error can be tenfold too, and isn't in the spread.", "200 °C": {"log10_of_the_rate_per_s": {"ωB97M-V": -13.7, "PBE0-D3(BJ)": -13.7, "r²SCAN-D4": -14.8, "ωB97M(2)": -17.3}, "spread_across_methods_in_powers_of_ten": 3.6, "in_ωB97M-V": {"set_by": "the products' parting", "ΔH_kJ_per_mol": 329, "log10_of_the_prefactor_of_exp(−ΔH/RT)_per_s": 22.6}}, "300 °C": {"log10_of_the_rate_per_s": {"ωB97M-V": -7.4, "PBE0-D3(BJ)": -7.4, "r²SCAN-D4": -8.3, "ωB97M(2)": -10.4}, "spread_across_methods_in_powers_of_ten": 3.0, "in_ωB97M-V": {"set_by": "the products' parting", "ΔH_kJ_per_mol": 328, "log10_of_the_prefactor_of_exp(−ΔH/RT)_per_s": 22.5}}, "400 °C": {"log10_of_the_rate_per_s": {"ωB97M-V": -3.0, "PBE0-D3(BJ)": -3.0, "r²SCAN-D4": -3.7, "ωB97M(2)": -5.5}, "spread_across_methods_in_powers_of_ten": 2.5, "in_ωB97M-V": {"set_by": "the products' parting", "ΔH_kJ_per_mol": 327, "log10_of_the_prefactor_of_exp(−ΔH/RT)_per_s": 22.4}}}, "species": [{"species": "Pd(guan)2", "name": "bis(N,N'-diisopropyl-2-dimethylamidoguanidinato)palladium", "formula": "C18H40N6Pd", "spin": "singlet", "spins_tried": ["singlet", "triplet"], "starts_relaxed": {"by the learned potential": 70, "by DFT, until clearly higher": 4}, "in_PBE0-D3(BJ)": {"bonds_to_the_centre": [{"ligand": "guan", "count": 1, "binds": "by 2 of its 2 possible donor atoms", "distances_Å": {"Pd–N": [2.05, 2.069]}, "sum_of_those_bonds'_orders": 0.84, "ligand's_intrinsic_charge_e": -0.34}, {"ligand": "guan", "count": 1, "binds": "by 2 of its 2 possible donor atoms", "distances_Å": {"Pd–N": [2.053, 2.058]}, "sum_of_those_bonds'_orders": 0.85, "ligand's_intrinsic_charge_e": -0.33}], "angles_degrees": {"N–Pd–N": [65, 115, 116, 174, 177]}, "centre's_charge_e": {"intrinsic": 0.67, "Bader": 0.72}, "dipole_moment_D": 0.63, "highest_filled_level_eV": -5.33, "orbital_gap_eV": 4.99, "zero_point_energy_kJ_per_mol": 1525.3, "entropy_at_298_K_J_per_mol_K": 818, "strongest_harmonic_infrared_bands_[cm⁻¹,km/mol]": [[1084, 293], [1548, 723], [1594, 501], [1608, 399], [3007, 350]], "atoms_Å": "Pd 0.000 0.000 0.000; C 1.506 -2.945 -0.342; C 1.387 -2.316 -1.724; C 0.563 -3.200 -2.648; N 0.870 -0.957 -1.615; C 1.677 0.081 -1.833; N 2.621 0.124 -2.828; C 3.874 0.806 -2.654; C 2.430 -0.555 -4.079; N 1.462 1.061 -0.970; C 1.576 2.462 -1.325; C 0.192 3.089 -1.434; C 2.451 3.223 -0.342; H 1.892 -3.965 -0.411; H 2.175 -2.360 0.291; H 0.529 -2.970 0.145; H 2.399 -2.252 -2.142; H 1.060 -4.162 -2.793; H 0.424 -2.739 -3.627; H -0.422 -3.395 -2.228; H 4.704 0.125 -2.879; H 3.970 1.133 -1.622; H 3.969 1.679 -3.310; H 2.634 0.131 -4.908; H 1.398 -0.889 -4.155; H 3.088 -1.425 -4.192; H 2.042 2.525 -2.316; H -0.399 2.580 -2.197; H -0.341 2.994 -0.487; H 0.261 4.148 -1.695; H 2.031 3.176 0.662; H 2.531 4.274 -0.627; H 3.457 2.803 -0.297; C -2.461 -2.529 -0.750; C -2.766 -1.482 0.296; C -3.539 -0.322 -0.320; N -1.529 -1.029 0.916; C -1.591 -0.130 1.906; N -2.456 -0.225 2.965; C -3.033 0.935 3.586; C -2.911 -1.501 3.443; N -0.718 0.843 1.729; C -0.064 1.547 2.813; C -0.195 3.053 2.650; C 1.394 1.120 2.907; H -1.860 -2.083 -1.544; H -1.900 -3.360 -0.320; H -3.381 -2.919 -1.189; H -3.404 -1.944 1.059; H -2.932 0.159 -1.091; H -4.471 -0.668 -0.775; H -3.786 0.432 0.431; H -2.763 1.824 3.022; H -2.702 1.062 4.624; H -4.126 0.850 3.590; H -2.788 -1.555 4.530; H -3.969 -1.678 3.215; H -2.315 -2.290 2.988; H -0.550 1.260 3.752; H 0.244 3.375 1.706; H -1.242 3.362 2.646; H 0.314 3.579 3.460; H 1.909 1.317 1.965; H 1.908 1.656 3.709; H 1.465 0.049 3.102"}}, {"species": "Pd(guan)", "name": "(N,N'-diisopropyl-2-dimethylamidoguanidinato)palladium", "formula": "C9H20N3Pd", "spin": "doublet", "⟨S²⟩_in_ωB97M-V": 0.753, "spins_tried": ["doublet", "quartet"], "starts_relaxed": {"by the learned potential": 38, "by DFT, until clearly higher": 3}, "in_PBE0-D3(BJ)": {"bonds_to_the_centre": [{"ligand": "guan", "count": 1, "binds": "by 2 of its 2 possible donor atoms", "distances_Å": {"Pd–N": [2.118, 2.121]}, "sum_of_those_bonds'_orders": 0.94, "ligand's_intrinsic_charge_e": -0.4}], "angles_degrees": {"N–Pd–N": [63]}, "centre's_charge_e": {"intrinsic": 0.4, "Bader": 0.39}, "centre's_intrinsic_spin_population": 0.68, "dipole_moment_D": 1.15, "highest_filled_level_eV": -5.24, "orbital_gap_eV": 3.7, "zero_point_energy_kJ_per_mol": 757.6, "entropy_at_298_K_J_per_mol_K": 557, "strongest_harmonic_infrared_bands_[cm⁻¹,km/mol]": [[1493, 100], [1524, 420], [1582, 332], [3005, 157], [3120, 96]], "atoms_Å": "Pd 0.000 0.000 0.000; C -3.486 -0.470 1.352; C -2.397 0.235 2.152; C -1.660 -0.744 3.047; N -1.427 0.886 1.296; C -1.763 1.777 0.360; N -2.746 2.723 0.535; C -3.067 3.248 1.832; C -3.626 3.102 -0.538; N -1.060 1.670 -0.757; C -0.705 2.780 -1.610; C 0.733 3.205 -1.346; C -0.900 2.401 -3.069; H -4.038 0.237 0.731; H -4.197 -0.974 2.011; H -3.036 -1.217 0.692; H -2.883 0.969 2.808; H -1.181 -1.516 2.438; H -0.882 -0.233 3.616; H -2.344 -1.233 3.744; H -3.193 4.334 1.765; H -3.995 2.828 2.242; H -2.252 3.040 2.522; H -4.668 2.909 -0.255; H -3.539 4.166 -0.789; H -3.398 2.514 -1.423; H -1.347 3.639 -1.381; H 1.021 4.047 -1.981; H 1.411 2.372 -1.551; H 0.864 3.494 -0.302; H -1.939 2.136 -3.272; H -0.284 1.530 -3.309; H -0.613 3.218 -3.734"}}, {"species": "guan", "name": "the neutral radical of the N,N'-diisopropyl-2-dimethylamidoguanidinato ligand", "formula": "C9H20N3", "smiles": "CC(C)[N]C(=NC(C)C)N(C)C", "spin": "doublet", "⟨S²⟩_in_ωB97M-V": 0.786}], "run_times": ["search over shapes, conformers and spins, with the learned potential OrbMol-v2, 3 runs (32 to 65 atoms): 163 to 954 s each on 4 vCPUs (AMD EPYC, Intel Xeon).", "PBE0-D3(BJ) relaxations and vibrations, in the DFT code (65 atoms): 2,124 s on 32 vCPUs (AMD EPYC).", "single points in four functionals, with PBE0's charges and bond orders, in the DFT code (65 atoms): 1,335 s on 32 vCPUs (AMD EPYC).", "PBE0-D3(BJ) relaxations and vibrations, in the DFT code, 2 runs (32 to 33 atoms): 231 to 1,508 s each on 16 vCPUs (AMD EPYC).", "single points in four functionals, with PBE0's charges and bond orders, in the DFT code, 2 runs (32 to 33 atoms): 90 to 527 s each on 16 vCPUs (AMD EPYC).", "PBE0 single points without and with spin–orbit coupling, in the DFT code (65 atoms): 92 s on 32 vCPUs (AMD EPYC).", "PBE0 single points without and with spin–orbit coupling, in the DFT code (33 atoms): 382 s on 16 vCPUs (AMD EPYC).", "PBE0 single points without and with spin–orbit coupling, in the DFT code (32 atoms): 229 s on 8 vCPUs (AMD EPYC).", "PBE0-D3(BJ) single points of the two unrelaxed fragments, in the DFT code (33 atoms): 56 s on 16 vCPUs (AMD EPYC)."]}